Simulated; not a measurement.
{"formula": "C26H48N2O4", "space_group": "P-1", "property": "refractive index and optical absorption", "method": {"name": "r²SCAN+rVV10 by independent particles, moved to HSE06's gap, without excitons, local fields, phonons or spin–orbit coupling", "program": "dft", "known_error": "In our tests on three crystals of molecules or rare-gas atoms the refractive index was 6 to 9% too high, partly because their relaxed cells are denser than the measured ones."}, "notes": ["Local fields, which are strong in a molecule or a molecular ion, would lower the index most along its bonds, and can halve the birefringence, though they hardly changed a carbonate's.", "The onsets rest on HSE06's gap, which is too narrow in such crystals, and leave out excitons, which lower a real edge and so take back much of that error, or reverse it. In our two tests, that gap lay 0.3 and 0.4 eV above the measured edge of absorption.", "Coordinates of k are in the reciprocal axes of the conventional cell.", "The remaining notes are on the crystal's structure and ground state.", "In a crystal of molecules, the gap in r²SCAN+rVV10 was typically 35 to 45% narrower than by G₀W₀ in our tests."], "values": {"refractive_index_at_long_wavelengths": 1.6, "electronic_permittivity": 2.55, "refractive_index_at_589_nm": 1.61, "refractive_index_at_589_nm_by_polarisation": {"at 29° from c": 1.54, "at 51° from b": 1.63, "at 39° from a": 1.67}, "birefringence_at_long_wavelengths": 0.114, "birefringence_at_589_nm": 0.124, "abbe_number": 54, "onset_of_direct_absorption_at_1_per_μm_eV": 4.79, "onset_above_band_gap_eV": 0.02, "onset_of_direct_absorption_at_10_per_μm_eV": 5.6, "direct_absorption_at_589_nm_per_μm": 0, "efficiency_of_an_ideal_solar_cell_0.5_μm_thick_by_direct_absorption_percent": 0.0}, "structure": {"cell": {"a": 5.388, "b": 6.745, "c": 17.845, "alpha": 92.46, "beta": 90.58, "gamma": 104.77}, "sites": [["C", "2i", 0.0339, 0.1729, 0.364], ["C", "2i", 0.0501, 0.3996, 0.3798], ["C", "2i", 0.1092, 0.0288, 0.125], ["C", "2i", 0.186, 0.9353, 0.6893], ["C", "2i", 0.2021, 0.1623, 0.7043], ["C", "2i", 0.2757, 0.5056, 0.4315], ["C", "2i", 0.3014, 0.7341, 0.4458], ["C", "2i", 0.3301, 0.3829, 0.1827], ["C", "2i", 0.3216, 0.5911, 0.9763], ["C", "2i", 0.3319, 0.1593, 0.1705], ["C", "2i", 0.4225, 0.2713, 0.7575], ["C", "2i", 0.4341, 0.4976, 0.7719], ["C", "2i", 0.4567, 0.2978, 0.9859], ["H", "2i", 0.0321, 0.2473, 0.9149], ["H", "2i", 0.0145, 0.0943, 0.4171], ["H", "2i", 0.0206, 0.1795, 0.7277], ["H", "2i", 0.0652, 0.4779, 0.3268], ["H", "2i", 0.1295, 0.5843, 0.5953], ["H", "2i", 0.1283, 0.7613, 0.4711], ["H", "2i", 0.1557, 0.3934, 0.2118], ["H", "2i", 0.1672, 0.8582, 0.7426], ["H", "2i", 0.2165, 0.1574, 0.3408], ["H", "2i", 0.179, 0.6654, 0.9561], ["H", "2i", 0.2217, 0.2391, 0.6509], ["H", "2i", 0.2566, 0.4292, 0.4848], ["H", "2i", 0.2597, 0.5118, 0.8007], ["H", "2i", 0.3198, 0.4525, 0.1289], ["H", "2i", 0.3301, 0.8148, 0.3935], ["H", "2i", 0.3337, 0.0868, 0.2242], ["H", "2i", 0.3675, 0.9187, 0.6656], ["H", "2i", 0.3949, 0.7432, 0.2659], ["H", "2i", 0.4053, 0.1948, 0.8109], ["H", "2i", 0.4529, 0.4826, 0.4071], ["H", "2i", 0.4178, 0.134, 0.9731], ["H", "2i", 0.4299, 0.5695, 0.7181], ["H", "2i", 0.4636, 0.8047, 0.4837], ["H", "2i", 0.5089, 0.1438, 0.1437], ["O", "2i", 0.067, 0.9093, 0.9006], ["O", "2i", 0.1237, 0.8362, 0.1156], ["N", "2i", 0.28, 0.3892, 0.9625]], "relaxed_in": "r²SCAN+rVV10", "starting_structure": "a measured one from the Crystallography Open Database"}, "ground_state": {"method": "r²SCAN+rVV10", "program": "dft", "energy_above_hull_meV_per_atom": 82, "magnetic_order": "none"}, "notes_on_the_results": {"notes": ["Every transition is moved up by 1.31 eV, which makes the least direct gap 4.79 eV, as in HSE06. That is also its band gap, to within 0.02 eV.", "The transition across r²SCAN+rVV10's least direct gap, at a point near k = (0, 0.22, −0.33), is weak: its Kane energy 2|p|²/m is 0.01 eV, as a mean over polarisations. The first transition at that point whose mean Kane energy is 1 eV or more lies 2.76 eV higher.", "Some polarisation reaches 1 per μm at 4.79 eV, and each has done so by 5.78 eV. But they don't all reach it at once until 7.35 eV.", "Up to 12 eV, the mean ε₂, smoothed by 0.1 eV, has peaks of 0.97 at 5.7 eV, 0.57 at 6.7 eV, 1.0 at 7.6 eV and 1.4 at 8.4 eV.", "The remaining notes are on the crystal's structure and ground state.", "Its volume ends 9% smaller than in the measured structure from which it began. The calculation leaves out thermal and zero-point expansion."]}, "run_times": {"this_property": ["HSE06 single point with band energies (80 atoms, 12 k-points, bands at 7 k-points): 34 s on 32 vCPUs (Intel Xeon).", "r²SCAN+rVV10 single point with independent-particle optics (80 atoms, 30 k-points, 262 bands, k·p interpolation between the k-points): 92 s on 16 vCPUs (Intel Xeon).", "r²SCAN+rVV10 single point with independent-particle optics (80 atoms, 30 k-points, 1 k-point for the optics, 105 empty bands): 77 s on 16 vCPUs (Intel Xeon).", "Together these used 63 vCPU-minutes."]}}